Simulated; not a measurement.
{"formula": "Ag2CuNiO4", "space_group": "P2/m", "property": "relaxed structure and formation energy", "method": {"name": "r²SCAN+U (U = 2.4 eV on Ni)", "program": "dft", "known_error": "On oxides and halides with a U in our tests, it missed measured formation enthalpies by 0.03 eV per atom and volumes by 1% on average. Its competing phases and elements may have used any of our builds. Put on one zero, their energies agreed within 0.13 meV per atom in nine of ten, but about one magnetic run in fifty ended in another state."}, "notes": ["A learned potential took the relaxation's first steps, and DFT finished it. No distortion of lower symmetry was looked for, except any that an order of spins or orbitals brings, so the crystal may be unstable against one.", "The hull is built from a list of measured and predicted phases of these elements, in the same method. Most of those were relaxed by a learned potential and then loosely by DFT, which in a few left the potential's cell as it was.", "The energies of the metals with a U, and of O₂, F₂ and Cl₂, each have a shift that is fitted to measured formation enthalpies.", "The states at the Fermi level are averaged over about 0.1 eV.", "A label such as Ag1 counts that element's sites, in the structure's order.", "The formation energy is relative to fcc Ag, fcc Cu, Ni's fitted energy and O₂'s fitted energy.", "Our list of phases has no other structure of this formula, so none was compared.", "r²SCAN binds monovalent Cu in oxides too weakly against divalent Cu and the metal, by about 0.1 eV for each Cu atom in our test against measurement. So it makes Cu₂O unstable against CuO and Cu, though the real one is stable.", "r²SCAN+U can choose the wrong magnetic order, or give one to a crystal that really has none."], "caution": "Some of these results are doubtful; see the notes after them.", "values": {"formation_energy_eV_per_atom": -0.67, "energy_above_hull_meV_per_atom": 2, "band_gap_eV": 0.0, "states_at_fermi_level_per_eV_per_atom": 0.27, "unenhanced_sommerfeld_coefficient_mJ_per_K2_per_mol_of_atoms": 0.64, "density_g_per_cm3": 7.19, "volume_Å3_per_atom": 11.6, "magnetic_order": "ferrimagnetic", "kind_of_order_is_decided_in_this_method": true, "net_moment_μB_per_formula_unit": 0.97, "dimensions_of_bonding": 3, "is_polar": false, "nearest_neighbours_Å": {"Ni–O": 1.97, "Cu–O": 1.99, "Ag–O": 2.06}, "neighbours": {"Ag1": "2 O at 2.06 Å (180° apart) and 6 Ag (2 at 2.95 and 4 at 2.96 Å)", "Ag2": "2 O at 2.06 Å (180° apart) and 6 Ag (2 at 2.95 and 4 at 2.96 Å)", "Cu": "6 O at 1.99 Å [CuO₆ octahedron, angles 83 to 97°]", "Ni": "6 O at 1.97 Å [NiO₆ octahedron, angles 83 to 97°]", "O1": "1 Ni at 1.97 Å, 2 Cu at 1.99 Å and 1 Ag at 2.06 Å", "O2": "2 Ni at 1.97 Å, 1 Cu at 1.99 Å and 1 Ag at 2.06 Å"}, "shortest_distances_of_other_pairs_Å": {"Cu–Cu": 2.95, "Ni–Ni": 2.95, "Cu–Ni": 2.96, "Ag–Cu": 3.5, "Ag–Ni": 3.5}, "lowest_mixture_of_other_formulas": [{"formula": "AgCuO2", "space_group": "P6_3/mmc", "share_of_atoms": 0.5, "formation_energy_eV_per_atom": -0.585}, {"formula": "AgNiO2", "space_group": "P6_3/mmc", "share_of_atoms": 0.5, "formation_energy_eV_per_atom": -0.76, "structure_is_from": "the Materials Project"}], "energy_above_that_mixture_meV_per_atom": 2}, "structure": {"cell": {"a": 5.134, "b": 2.954, "c": 6.346, "beta": 105.41}, "sites": [["Ag", "1a", 0, 0, 0], ["Ag", "1e", 0.5, 0.5, 0], ["Cu", "1f", 0, 0.5, 0.5], ["Ni", "1g", 0.5, 0, 0.5], ["O", "2m", 0.1159, 0, 0.3364], ["O", "2n", 0.3886, 0.5, 0.6631]], "relaxed_in": "r²SCAN+U (U = 2.4 eV on Ni)", "before_relaxation": {"source": "a calculated one, made by putting other elements into a structure from the Materials Project or the Crystallography Open Database and relaxing it with the learned potential PET-OMat", "space_group": "P2/m", "cell": {"a": 5.207, "b": 3.026, "c": 6.385, "beta": 106.06}, "sites": [["Ag", "1a", 0, 0, 0], ["Ag", "1e", 0.5, 0.5, 0], ["Cu", "1f", 0, 0.5, 0.5], ["Ni", "1g", 0.5, 0, 0.5], ["O", "2m", 0.104, 0, 0.3356], ["O", "2n", 0.3816, 0.5, 0.6635]]}}, "notes_on_the_results": {"notes": ["Through its 6 O, Cu shares edges with 2 Cu and 4 Ni. Through its 6 O, Ni shares edges with 4 Cu and 2 Ni. That count leaves out Ag.", "The AgCuO₂ in the mixture lies 28 meV per atom below a measured form, which is in space group C2/m (COD 1509290).", "Occupations of the d shells' natural orbitals, out of 1 for each spin, with U = 2.4 eV on Ni: Ni, majority 0.99 × 3, 0.88, 0.87 and minority 1.00 × 2, 0.99, 0.23 × 2.", "The electrons with a U may settle in several states, and this is the lowest that a search found in this cell.", "Its electrons could fill whole bands, but these overlap the next by at least 0.96 eV.", "The crystal comes out as a metal with its U, which suits insulators: a U favours moments, and an order of charges or orbitals that would open a gap can be missed."]}, "run_times": {"relaxation_and_ground_state": ["r²SCAN+U single point, 20 runs (8 atoms): from 9 s (96 k-points, spin-polarised) to 16 s (210 k-points, spin-polarised, light settings) on 4 vCPUs (AMD EPYC), summing to 4.2 min.", "r²SCAN+U single point, 6 runs (spin-polarised): from 13 s (16 atoms, 105 k-points, light settings) to 23 s (16 atoms, 100 k-points, light settings) on 16 vCPUs, summing to 97 s.", "r²SCAN+U search for the lowest filling of the orbitals, 2 runs (8 atoms, spin-polarised, light settings): 12 s (30 k-points) and 23 s (45 k-points) on 4 vCPUs (AMD EPYC).", "r²SCAN+U relaxation, 2 runs (8 atoms, 384 k-points, spin-polarised): 19 s (8 steps) and 24 s (6 steps) on 16 vCPUs (AMD EPYC).", "r²SCAN+U single point with band energies, 2 runs (8 atoms, 924 k-points, spin-polarised): 13 s (bands at 20 k-points) and 24 s (bands at 621 k-points) on 16 vCPUs (AMD EPYC).", "Together these used 66 vCPU-minutes."]}}